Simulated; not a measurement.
{"step": "CHCCH(O)CHCCH* → CHCCHCH(O)CC* + H*", "face": "Rh(100)", "about": "Part of a network of reactions for the thermal atomic layer deposition of Rh on itself. The slab was cut from the crystal at rev-vdW-DF2's lattice (a = 3.811 Å), and is 7.6 Å thick, with its lowest 60% of atoms held. In rev-vdW-DF2 its surface energy is 14% above that of the lowest face that was tried, (111). In rev-vdW-DF2's tests of this slab with Cl, CO and an adatom, a finer k-mesh than the energies' moved an energy of adsorption by up to 0.01 eV (0.6%), a wider cell (where the site was the same) by 0.007 eV (0.4%), and more held layers by 0.02 eV (1.1%), where the percentages are of those energies' mean size.", "method": "Plane-wave PAW DFT in our DFT code. rev-vdW-DF2 made the structures and vibrations, from starts that learned potentials proposed, and r²SCAN+rVV10, optB88-vdW and RPBE are single points on those structures. optB88-vdW is close kin to rev-vdW-DF2, so their agreement shows little, and RPBE has no dispersion, so it binds large fragments too weakly. A star marks what is adsorbed. Each fragment is alone in its cell on a clean face, where a film that grows is crowded and rough. Energies are electronic, with no zero-point energy unless they say so. The slab is Rh80, with its lowest 48 atoms held, in a cell of 1.16 nm² by 25 Å, with a dipole correction. Its k-mesh is 2×2 shifted for structures and 3×3 for energies, which are extrapolated from a Gaussian smearing of 0.2 eV. Each energy had a search for lower electronic states. rev-vdW-DF2's also tested for a magnet, and the other methods have spin only where it found one. Wavenumbers are with the slab held still, so by the reduced mass the stretch of a bond to one of its atoms is too low, by up to about half where that atom is much the lighter. Reactants and products are each at their lowest found, and apart, from runs that aren't among those timed here. Atoms count as bonded within 1.22 times the sum of their covalent radii plus 0.1 Å, and hollows of different stacking aren't told apart.", "search": "The learned potential PET-MAD began 18 scans and 40 guesses with the bonds half made, and refined the lowest, which it also tried at 24 other places. Another learned potential climbed from 32 copies of the lowest tops. DFT tried 2 of the lowest paths, and a lower one may exist. Moves between sites and conformers are taken to be faster than the step. One calculator jumped between all these structures, which is the likely cause of any warning on its trajectory's energy.", "known_errors": ["Against 15 barriers of small molecules on Ru, Rh, Ir and NiAl, derived from measurements (three are those of functionals that match molecular beams, one of them RPBE), the mean absolute error was 0.41 eV (46% of the mean size) in rev-vdW-DF2, 0.50 (55%) in r²SCAN+rVV10, 0.35 (39%) in optB88-vdW and 0.16 (18%) in RPBE. On average rev-vdW-DF2 put the 7 from the gas 0.56 eV (77%) too low, the 5 splittings on the surface 0.29 eV (31%) too low and the 3 recombinations 0.28 eV (22%) too high. In rev-vdW-DF2, 29 differences between them of over 0.2 eV (0.87 on average) were 58% off, and 86% had the right sign. So rev-vdW-DF2 missed our pass mark (0.2 eV and 25%, with differences under 50% off and 85% right in sign). RPBE met it. Trends between faces are barely tested. No measured case had a halogen, a precursor or a large ligand, or was on Mo or a silicide.", "A random 162 steps were searched again on PET-MAD alone, about three times as hard and from another seed. In rev-vdW-DF2 its top was over 0.1 eV lower (about 14% of a typical barrier) in 24, and that much higher in 11. Only 10 of the lower ones were converged saddles that lead to the products, and those were at most 0.5 eV lower.", "As a test of the program alone, VASP made r²SCAN+rVV10 single points on the same structures for 1099 steps of smaller fragments without spin. Its barriers differed from our DFT code's by a mean 0.004 eV (0.6% of their mean size), and by at most 0.03."], "outcome": "The top is a saddle that was converged on DFT's forces, with a negative curvature along its mode. DFT relaxations from its two sides gave the structures before and after it. Those could stop at 0.05 eV/Å, so either may be a shelf and no true minimum.", "top_above_the_reactants_eV": {"rev-vdW-DF2": 0.91, "r²SCAN+rVV10": 0.88, "optB88-vdW": 0.98, "RPBE": 0.95, "range": "0.10 eV, 11% of their mean size (0.10 eV without RPBE)"}, "reaction_energy_eV": {"rev-vdW-DF2": 0.24, "r²SCAN+rVV10": 0.14, "optB88-vdW": 0.3, "RPBE": 0.29, "range": "0.16 eV, 66% of their mean size (0.16 eV without RPBE)", "signs": "agree"}, "rates": {"about": "By transition-state theory, at kT/h over the highest in free energy of the top and the two sides, with no tunnelling, diffusion or count of equivalent paths. Where two fragments meet, a constant is per site, and is to be multiplied by both coverages. The adsorbate's atoms vibrate harmonically on a rigid slab, with imaginary modes and those under 50 cm⁻¹ raised to that, which understates the entropy of what is loosely bound.", "°C": [200, 300, 400], "forward": {"rev-vdW-DF2_zero_point_change_to_the_top_eV": -0.14, "rev-vdW-DF2_prefactor_over_the_top_at_300_°C_per_s": "1.3e+13", "log10_rate_constant_per_s": {"rev-vdW-DF2": [4.9, 6.4, 7.4], "r²SCAN+rVV10": [5.2, 6.7, 7.7], "optB88-vdW": [4.1, 5.8, 6.9], "RPBE": [4.4, 6.0, 7.1], "range": [1.1, 0.9, 0.8], "range_without_RPBE": [1.1, 0.9, 0.8]}}, "backward": {"rev-vdW-DF2_zero_point_change_to_the_top_eV": -0.01, "rev-vdW-DF2_prefactor_over_the_top_at_300_°C_per_s": "6.7e+12", "log10_rate_constant_per_s": {"rev-vdW-DF2": [5.8, 7.0, 7.9], "r²SCAN+rVV10": [5.0, 6.4, 7.4], "optB88-vdW": [5.7, 7.0, 7.9], "RPBE": [5.9, 7.1, 8.0], "range": [0.9, 0.7, 0.6], "range_without_RPBE": [0.8, 0.6, 0.5]}}}, "in_rev-vdW-DF2": {"apart": {"CHCCH(O)CHCCH*": "C to 2 Rh (×4); C to 1 Rh; O to 2 Rh", "CHCCHCH(O)CC*": "C to 4 Rh; C to 2 Rh (×3); O to 2 Rh; C to 1 Rh", "H*": "H to 2 Rh"}, "along_the_path": {"before": {"eV_against_the_top_on_the_structures_mesh": -0.88, "parting_C10–H11_Å": 1.1, "bonded": "C to 2 Rh (×4); C to 1 Rh; O to 2 Rh"}, "top": {"eV_against_the_top_on_the_structures_mesh": 0.0, "parting_C10–H11_Å": 1.6, "bonded": "C to 2 Rh (×3); C to 1 Rh; O to 2 Rh; C to 4 Rh; H to 1 Rh"}, "after": {"eV_against_the_top_on_the_structures_mesh": -0.67, "parting_C10–H11_Å": 2.99, "bonded": "C to 2 Rh (×3); C to 1 Rh; O to 2 Rh; C to 4 Rh; H to 2 Rh"}}, "at_the_top": {"bonds_to_the_slab_Å": {"C1–Rh(s)": [2.05, 2.06], "C3–Rh(s)": [2.06, 2.08], "C4–Rh(s)": [2.22], "O8–Rh(s)": [2.1, 2.13], "C9–Rh(s)": [2.0, 2.07], "C10–Rh(s)": [2.0, 2.01, 2.43, 2.52], "H11–Rh(s)": [1.64]}, "own_bonds_Å": {"C1–C3": 1.42, "C3–C4": 1.42, "C4–C6": 1.52, "C6–O8": 1.45, "C6–C9": 1.53, "C9–C10": 1.38}, "bader_charge_e": -1.14, "bader_charges_e": {"C1": -0.2, "C3": -0.21, "C4": -0.06, "C6": 0.51, "O8": -0.88, "C9": -0.25, "C10": -0.23}, "work_function_eV": {"clean": 5.37, "with_it": 4.79}, "d_band_centre_of_the_bonded_atoms_when_clean_eV": -1.69, "largest_move_of_a_slab_atom_Å": 0.22, "wavenumbers_cm-1": "837i 207 218 306 321 355 360 362 380 424 437 445 493 553 574 589 661 702 800 831 855 944 1011 1026 1188 1219 1230 1363 1415 1770 2913 2978 3031", "structure_Å": "C1 0.00 0.00 1.52; H2 -0.01 -0.56 2.47; C3 0.03 1.41 1.48; C4 -0.48 2.54 2.18; H5 -1.26 2.43 2.96; C6 0.46 3.73 2.30; H7 0.67 3.98 3.36; O8 -0.05 4.94 1.68; C9 1.70 3.44 1.47; C10 3.05 3.57 1.18; H11 3.88 4.78 1.80; Rh(s) -1.34 -0.54 0.07; Rh(s) 1.34 -0.58 0.06; Rh(s) -1.36 2.23 0.17; Rh(s) 1.38 2.04 0.07; Rh(s) -1.41 4.88 0.08; Rh(s) 1.37 4.95 0.09; Rh(s) 4.05 2.19 0.11; Rh(s) 4.13 4.94 0.19"}}, "run_times": ["a search for a fragment's poses with the learned potential PET-MAD (91 atoms): 715 s on 16 vCPUs (AMD EPYC).", "a search for a step's saddles with the learned potential PET-MAD (91 atoms): 1,240 s on 16 vCPUs (AMD EPYC).", "rev-vdW-DF2 search for a saddle and its ends in our DFT code, with the learned potential PET-MAD choosing the steps (91 atoms): 2,432 s on 16 vCPUs (Intel Xeon).", "rev-vdW-DF2 relaxation of a slab in our DFT code (80 atoms): 67 s on 16 vCPUs (Intel Xeon).", "rev-vdW-DF2 single point on a slab in our DFT code, with a search for lower electronic states, 3 runs (80 to 91 atoms): 36 to 518 s each on 16 vCPUs (AMD EPYC, Intel Xeon).", "r²SCAN+rVV10 single point on a slab in our DFT code, with a search for lower electronic states, 2 runs (80 to 91 atoms): 157 to 202 s each on 16 vCPUs (AMD EPYC).", "optB88-vdW single point on a slab in our DFT code, with a search for lower electronic states, 2 runs (80 to 91 atoms): 62 to 129 s each on 16 vCPUs (AMD EPYC, Intel Xeon).", "RPBE single point on a slab in our DFT code, with a search for lower electronic states, 2 runs (80 to 91 atoms): 102 to 153 s each on 16 vCPUs (Intel Xeon).", "searches for saddles and their ends with a learned potential, and not DFT (91 atoms): 30 s on one shared H100.", "rev-vdW-DF2 force constants of an adsorbate by finite differences in our DFT code, 2 runs (91 atoms): 944 to 998 s each on 16 vCPUs (AMD EPYC, Intel Xeon)."]}